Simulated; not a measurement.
{"pair": "V–Lu", "atomic_numbers": [23, 71], "series": ["Short-range repulsion between V and another atom", "Short-range repulsion between Lu and another atom"], "about": "The energy of two neutral atoms as they're pushed together, over that of the separate atoms in the same method. It sets how an ion scatters and slows in plasma etching, sputtering and implantation. Each value is that of the lowest electronic state found with the nuclei at rest. A real collision can be too fast to stay in that state, and can eject electrons, and in a solid the neighbours change the last few eV.", "method": "All-electron calculations in PySCF, spin-unrestricted, with scalar relativity (spin-free X2C), Gaussian nuclei, density fitting and no spin–orbit coupling. The basis is Dyall's uncontracted all-electron triple-zeta one, to which we added even-tempered diffuse functions, and d and f functions in its gaps. It has no counterpoise correction. Of the functionals, r²SCAN is the main one, and only ωB97M-V has a term for dispersion.", "search": "At each distance r²SCAN searched the spins and the numbers of filled σ, π, δ and φ orbitals, in the like double-zeta basis, with real orbitals and the symmetry C2v. It moved one electron at a time, tried the neighbouring distances' configurations and orbitals, and tried opposite spins on the two atoms. The other methods ranked up to twelve of its configurations within 2 eV of its lowest, in that basis. Its own lowest few and each of theirs were then run in the triple-zeta basis, where each method gives its lowest. They all start from r²SCAN's orbitals, so they can miss a state that it puts higher or lacks, as where Hartree–Fock would part the two spins further, or slide into another of the same symmetry. No solution's stability was tested, so one may be a saddle point, and too high. For each free atom, up to eight within 2 eV were run in every method. A d-block atom was also run from every high-spin filling of its s and d orbitals, and of their hybrids. Under about 100 eV, Hartree–Fock then made a like search of its own for the pair, and gives the lower of its two results. MP2 and CCSD(T) weren't run on that search's states.", "correlated_methods": "CCSD(T) is unrestricted MP2 in the triple-zeta basis, plus the difference between CCSD(T) and MP2 in the double-zeta one, without its highest empty orbitals. For the pair it's the lowest over the configurations that are lowest in r²SCAN, ωB97M-V or MP2. A run with an amplitude over 0.6 has broken down, and isn't counted, for the pair or for an atom. CCSD(T) also needs the same Hartree–Fock determinant in both bases. So under 100 eV it isn't given where a jump in the difference between their MP2 correlation energies suggests otherwise, as at about 0.2% of points. MP2 and CCSD(T) correlate the outer 38 of the 94 electrons, and are given only at distances where a gap still lies between those and the rest. In MP2 tests of four heavy pairs that freeze shallow shells, that raised the repulsion by up to 4% at 20 to 110 eV, and by up to 16% at a few eV.", "formulas": "ZBL, Kr–C and Molière aren't calculations of this pair. They're the general screened Coulomb formulas that simulators of sputtering and implantation use, with the last two on Firsov's screening length, as in SDTrimSP's manual (Mutzke et al., report IPP 2019-02).", "numerical_checks": "A sample of 89 pairs was searched again, about twice as widely. Atoms with open d shells are the hardest to search, and there is one such atom in 39 of those pairs, and two in 14. Of the sample's 1845 distances, the second search was over 0.05 eV lower at 5 (at worst by 0.08 eV, for Mg–La at 2.2 Å, or 4% of its energy of 2.11 eV), and the first at 4 (at worst by 0.12 eV, for Br–Zr at 2 Å, or 7.1% of its energy of -1.67 eV). At 24 test geometries of 12 pairs, a much finer grid, exact integrals on the same density, and dropping fewer nearly dependent functions each moved r²SCAN's repulsion by at most 0.004 eV, and at most 0.7%.", "lab_check": "This sort of pair hasn't been checked against measurements, which we have only for pairs of noble gases. Pairs of noble gases missed our check against 26 curves of 14 pairs, which were fitted to the scattering of fast beams between 1954 and 1974, and mostly come from one review (Leonas, Sov. Phys. Usp. 15, 266 (1973)). At the middles of those curves, from 0.4 to 78 eV, r²SCAN's closest approach is off by a mean 5.4% (the mark was 5%, the signed mean is +3.7% and the worst 13%), CCSD(T)'s by 5.4% and the ZBL formula's by 9.7%. In its changes between pairs, of a mean 0.61 Å, r²SCAN is off by 21% (the mark was a third), with the right sign in 219 of the 222 over 0.1 Å.", "doubts": ["CCSD(T) puts the free V atom's configuration that is lowest in r²SCAN 0.3 eV over another. So the two methods' curves end in unlike atoms, and r²SCAN's last few eV are less sure, as are the formulas' errors against them.", "Some of these results are doubtful; see the notes after them."], "free_atoms_in_r²SCAN": {"V": {"spin": 5, "highest_filled_level_eV": -2.8, "spin_in_other_methods": {"ωB97M-V": 3, "Hartree–Fock": 3, "CCSD(T)": 3}}, "Lu": {"spin": 1, "highest_filled_level_eV": -2.62}}, "energies_eV": [{"distance_Å": 0.3, "r²SCAN": 9124.9, "LDA": 9107.5, "PBE0": 9120.0, "ωB97M-V": 9124.5, "Hartree–Fock": 9122.3, "ZBL": 10009.3, "Kr–C": 9357.6, "Molière": 9958.1}, {"distance_Å": 0.35, "r²SCAN": 6066.8, "LDA": 6052.5, "PBE0": 6063.2, "ωB97M-V": 6067.0, "Hartree–Fock": 6065.5, "MP2": 6066.0, "CCSD(T)": 6065.9, "ZBL": 6706.8, "Kr–C": 6250.6, "Molière": 6961.6}, {"distance_Å": 0.4, "r²SCAN": 4123.0, "LDA": 4111.1, "PBE0": 4120.1, "ωB97M-V": 4123.2, "Hartree–Fock": 4121.5, "MP2": 4119.5, "CCSD(T)": 4120.3, "ZBL": 4651.1, "Kr–C": 4311.7, "Molière": 5018.2}, {"distance_Å": 0.45, "r²SCAN": 2856.2, "LDA": 2846.6, "PBE0": 2854.3, "ωB97M-V": 2856.5, "Hartree–Fock": 2855.2, "MP2": 2850.9, "CCSD(T)": 2852.5, "ZBL": 3315.6, "Kr–C": 3052.4, "Molière": 3697.0}, {"distance_Å": 0.5, "r²SCAN": 2030.0, "LDA": 2021.9, "PBE0": 2028.9, "ωB97M-V": 2030.7, "Hartree–Fock": 2030.8, "MP2": 2024.5, "CCSD(T)": 2026.9, "ZBL": 2417.1, "Kr–C": 2208.0, "Molière": 2767.6}, {"distance_Å": 0.6, "r²SCAN": 1095.4, "LDA": 1089.0, "PBE0": 1095.1, "ωB97M-V": 1096.6, "Hartree–Fock": 1099.4, "MP2": 1090.0, "CCSD(T)": 1093.6, "ZBL": 1353.5, "Kr–C": 1216.5, "Molière": 1604.5}, {"distance_Å": 0.7, "r²SCAN": 618.7, "LDA": 613.5, "PBE0": 619.0, "ωB97M-V": 620.1, "Hartree–Fock": 625.0, "MP2": 613.3, "CCSD(T)": 617.7, "ZBL": 798.8, "Kr–C": 706.7, "Molière": 959.8}, {"distance_Å": 0.8, "r²SCAN": 353.1, "LDA": 348.8, "PBE0": 354.4, "ωB97M-V": 355.6, "Hartree–Fock": 362.6, "MP2": 347.6, "CCSD(T)": 353.8, "ZBL": 490.1, "Kr–C": 426.7, "Molière": 586.8}, {"distance_Å": 0.9, "r²SCAN": 204.7, "LDA": 201.2, "PBE0": 206.2, "ωB97M-V": 207.1, "Hartree–Fock": 215.1, "MP2": 198.7, "CCSD(T)": 205.5, "ZBL": 310.1, "Kr–C": 265.1, "Molière": 364.5}, {"distance_Å": 1.0, "r²SCAN": 122.2, "LDA": 119.0, "PBE0": 123.6, "ωB97M-V": 124.4, "Hartree–Fock": 132.6, "MP2": 116.4, "CCSD(T)": 123.1, "ZBL": 201.2, "Kr–C": 168.3, "Molière": 229.3}, {"distance_Å": 1.1, "r²SCAN": 74.78, "LDA": 71.87, "PBE0": 76.21, "ωB97M-V": 76.86, "Hartree–Fock": 85.24, "MP2": 69.36, "CCSD(T)": 75.8, "ZBL": 133.5, "Kr–C": 108.5, "Molière": 145.7}, {"distance_Å": 1.2, "r²SCAN": 46.27, "LDA": 43.53, "PBE0": 47.59, "ωB97M-V": 48.11, "Hartree–Fock": 56.18, "MP2": 41.7, "CCSD(T)": 47.42, "ZBL": 90.28, "Kr–C": 70.85, "Molière": 93.38}, {"distance_Å": 1.3, "r²SCAN": 28.2, "LDA": 25.47, "PBE0": 29.32, "ωB97M-V": 29.73, "Hartree–Fock": 37.39, "MP2": 24.46, "CCSD(T)": 29.3, "ZBL": 62.16, "Kr–C": 46.7, "Molière": 60.25}, {"distance_Å": 1.4, "r²SCAN": 16.74, "LDA": 14.17, "PBE0": 17.77, "ωB97M-V": 18.16, "Hartree–Fock": 25.19, "MP2": 13.53, "CCSD(T)": 17.73, "ZBL": 43.49, "Kr–C": 31.02, "Molière": 39.11}, {"distance_Å": 1.5, "r²SCAN": 9.658, "LDA": 7.256, "PBE0": 10.6, "ωB97M-V": 10.96, "Hartree–Fock": 17.18, "MP2": 6.954, "CCSD(T)": 10.51, "ZBL": 30.89, "Kr–C": 20.73, "Molière": 25.52}, {"distance_Å": 1.6, "r²SCAN": 5.411, "LDA": 3.16, "PBE0": 6.261, "ωB97M-V": 6.604, "Hartree–Fock": 11.81, "MP2": 3.15, "CCSD(T)": 6.105, "ZBL": 22.23, "Kr–C": 13.93, "Molière": 16.72}, {"distance_Å": 1.8, "r²SCAN": 1.295, "LDA": -0.522, "PBE0": 1.928, "ωB97M-V": 2.297, "Hartree–Fock": 5.909, "MP2": -0.158, "CCSD(T)": 1.86, "ZBL": 11.94, "Kr–C": 6.366, "Molière": 7.264}, {"distance_Å": 2.0, "r²SCAN": -0.295, "LDA": -1.836, "PBE0": 0.252, "ωB97M-V": 0.622, "Hartree–Fock": 3.072, "MP2": -0.439, "CCSD(T)": 0.33, "ZBL": 6.665, "Kr–C": 2.949, "Molière": 3.195}, {"distance_Å": 2.2, "r²SCAN": -1.293, "LDA": -2.458, "PBE0": -0.896, "ωB97M-V": -0.514, "Hartree–Fock": 1.481, "MP2": -0.696, "CCSD(T)": -0.738, "ZBL": 3.838, "Kr–C": 1.38, "Molière": 1.419}], "closest_approach": {"about": "The turning point of a head-on collision with that energy in the centre-of-mass frame, by interpolating each method's energies.", "values": [{"energy_eV": 1, "distance_Å": {"r²SCAN": 1.827, "LDA": 1.691, "PBE0": 1.897, "ωB97M-V": 1.947, "MP2": 1.685, "CCSD(T)": 1.898, "ZBL": 2.723, "Kr–C": 2.286, "Molière": 2.287}, "formulas'_errors_in_%_of_r²SCAN's_distance": {"ZBL": 49.0, "Kr–C": 25.1, "Molière": 25.2}, "of_the_methods_but_Hartree–Fock": {"spread_in_%_of_r²SCAN's_distance": 14.4, "against_ZBL": "all stop the atoms closer together"}}, {"energy_eV": 3, "distance_Å": {"r²SCAN": 1.693, "LDA": 1.606, "PBE0": 1.729, "ωB97M-V": 1.751, "Hartree–Fock": 2.007, "MP2": 1.605, "CCSD(T)": 1.723, "ZBL": 2.292, "Kr–C": 1.995, "Molière": 2.015}, "formulas'_errors_in_%_of_r²SCAN's_distance": {"ZBL": 35.4, "Kr–C": 17.9, "Molière": 19.1}, "of_the_methods_but_Hartree–Fock": {"spread_in_%_of_r²SCAN's_distance": 8.6, "against_ZBL": "all stop the atoms closer together"}}, {"energy_eV": 10, "distance_Å": {"r²SCAN": 1.494, "LDA": 1.454, "PBE0": 1.511, "ωB97M-V": 1.518, "Hartree–Fock": 1.646, "MP2": 1.447, "CCSD(T)": 1.509, "ZBL": 1.859, "Kr–C": 1.684, "Molière": 1.723}, "formulas'_errors_in_%_of_r²SCAN's_distance": {"ZBL": 24.5, "Kr–C": 12.7, "Molière": 15.3}, "of_the_methods_but_Hartree–Fock": {"spread_in_%_of_r²SCAN's_distance": 4.8, "against_ZBL": "all stop the atoms closer together"}}, {"energy_eV": 30, "distance_Å": {"r²SCAN": 1.288, "LDA": 1.27, "PBE0": 1.295, "ωB97M-V": 1.298, "Hartree–Fock": 1.355, "MP2": 1.263, "CCSD(T)": 1.295, "ZBL": 1.509, "Kr–C": 1.408, "Molière": 1.462}, "formulas'_errors_in_%_of_r²SCAN's_distance": {"ZBL": 17.2, "Kr–C": 9.4, "Molière": 13.5}, "of_the_methods_but_Hartree–Fock": {"spread_in_%_of_r²SCAN's_distance": 2.8, "against_ZBL": "all stop the atoms closer together"}}, {"energy_eV": 100, "distance_Å": {"r²SCAN": 1.04, "LDA": 1.034, "PBE0": 1.043, "ωB97M-V": 1.045, "Hartree–Fock": 1.063, "MP2": 1.029, "CCSD(T)": 1.042, "ZBL": 1.173, "Kr–C": 1.119, "Molière": 1.184}, "formulas'_errors_in_%_of_r²SCAN's_distance": {"ZBL": 12.8, "Kr–C": 7.6, "Molière": 13.9}, "of_the_methods_but_Hartree–Fock": {"spread_in_%_of_r²SCAN's_distance": 1.5, "against_ZBL": "all stop the atoms closer together"}}, {"energy_eV": 300, "distance_Å": {"r²SCAN": 0.83, "LDA": 0.827, "PBE0": 0.83, "ωB97M-V": 0.831, "Hartree–Fock": 0.836, "MP2": 0.826, "CCSD(T)": 0.83, "ZBL": 0.907, "Kr–C": 0.874, "Molière": 0.942}, "formulas'_errors_in_%_of_r²SCAN's_distance": {"ZBL": 9.4, "Kr–C": 5.3, "Molière": 13.5}, "of_the_methods_but_Hartree–Fock": {"spread_in_%_of_r²SCAN's_distance": 0.6, "against_ZBL": "all stop the atoms closer together"}}, {"energy_eV": 1000, "distance_Å": {"r²SCAN": 0.616, "LDA": 0.614, "PBE0": 0.616, "ωB97M-V": 0.616, "Hartree–Fock": 0.616, "MP2": 0.615, "CCSD(T)": 0.615, "ZBL": 0.656, "Kr–C": 0.635, "Molière": 0.692}, "formulas'_errors_in_%_of_r²SCAN's_distance": {"ZBL": 6.6, "Kr–C": 3.2, "Molière": 12.4}, "of_the_methods_but_Hartree–Fock": {"spread_in_%_of_r²SCAN's_distance": 0.2, "against_ZBL": "all stop the atoms closer together"}}, {"energy_eV": 3000, "distance_Å": {"r²SCAN": 0.4431, "LDA": 0.4426, "PBE0": 0.443, "ωB97M-V": 0.4431, "Hartree–Fock": 0.443, "MP2": 0.4429, "CCSD(T)": 0.4429, "ZBL": 0.4655, "Kr–C": 0.4526, "Molière": 0.4858}, "formulas'_errors_in_%_of_r²SCAN's_distance": {"ZBL": 5.1, "Kr–C": 2.1, "Molière": 9.6}, "of_the_methods_but_Hartree–Fock": {"spread_in_%_of_r²SCAN's_distance": 0.1, "against_ZBL": "all stop the atoms closer together"}}]}, "momentum_transfer_cross_section": {"about": "The classical scattering integral of 1 − cos θ over the impact area, at that energy in the centre-of-mass frame, by our own quadrature. A calculated curve counts only where it's positive, so the pair's attraction is left out. The nuclear stopping is the energy that the moving atom loses to one at rest, integrated over the impact area, and so is that area times half its loss in a head-on collision. It's for the elements' mean masses, and leaves out electronic stopping.", "values": [{"energy_eV": 100, "area_Å²": {"r²SCAN": 3.9, "LDA": 3.86, "PBE0": 3.93, "ωB97M-V": 3.94, "MP2": 3.81, "CCSD(T)": 3.92, "ZBL": 5.03, "Kr–C": 4.53, "Molière": 5.0}, "formulas'_errors_in_%_of_r²SCAN's_area": {"ZBL": 28.8, "Kr–C": 16.0, "Molière": 28.2}, "nuclear_stopping": {"V on Lu": {"energy_in_the_laboratory_eV": 129, "eV_Å²": {"r²SCAN": 176.0, "ZBL": 227.0}}, "Lu on V": {"energy_in_the_laboratory_eV": 443, "eV_Å²": {"r²SCAN": 605.0, "ZBL": 779.0}}}}, {"energy_eV": 300, "area_Å²": {"r²SCAN": 2.52, "LDA": 2.51, "PBE0": 2.53, "ωB97M-V": 2.53, "MP2": 2.49, "CCSD(T)": 2.52, "ZBL": 3.08, "Kr–C": 2.84, "Molière": 3.26}, "formulas'_errors_in_%_of_r²SCAN's_area": {"ZBL": 22.0, "Kr–C": 12.7, "Molière": 29.3}, "nuclear_stopping": {"V on Lu": {"energy_in_the_laboratory_eV": 387, "eV_Å²": {"r²SCAN": 341.0, "ZBL": 416.0}}, "Lu on V": {"energy_in_the_laboratory_eV": 1330, "eV_Å²": {"r²SCAN": 1170.0, "ZBL": 1430.0}}}}, {"energy_eV": 1000, "area_Å²": {"r²SCAN": 1.45, "LDA": 1.45, "PBE0": 1.45, "ωB97M-V": 1.45, "MP2": 1.45, "CCSD(T)": 1.45, "ZBL": 1.67, "Kr–C": 1.56, "Molière": 1.85}, "formulas'_errors_in_%_of_r²SCAN's_area": {"ZBL": 15.0, "Kr–C": 7.5, "Molière": 27.2}, "nuclear_stopping": {"V on Lu": {"energy_in_the_laboratory_eV": 1291, "eV_Å²": {"r²SCAN": 655.0, "ZBL": 753.0}}, "Lu on V": {"energy_in_the_laboratory_eV": 4435, "eV_Å²": {"r²SCAN": 2250.0, "ZBL": 2590.0}}}}, {"energy_eV": 3000, "area_Å²": {"r²SCAN": 0.784, "LDA": 0.782, "PBE0": 0.783, "ωB97M-V": 0.784, "MP2": 0.783, "CCSD(T)": 0.783, "ZBL": 0.876, "Kr–C": 0.825, "Molière": 0.971}, "formulas'_errors_in_%_of_r²SCAN's_area": {"ZBL": 11.7, "Kr–C": 5.3, "Molière": 23.9}, "nuclear_stopping": {"V on Lu": {"energy_in_the_laboratory_eV": 3873, "eV_Å²": {"r²SCAN": 1060.0, "ZBL": 1180.0}}, "Lu on V": {"energy_in_the_laboratory_eV": 13304, "eV_Å²": {"r²SCAN": 3640.0, "ZBL": 4070.0}}}}]}, "electronic_states": {"about": "In r²SCAN. The screening is the energy as a share of the bare nuclei's repulsion. The spin is the excess of electrons with one spin over those with the other, or 2S. Where S² is well over S(S + 1), the determinant mixes several spin states, and its spin needn't be the true ground state's. Other methods' spins are given where their lowest configuration's differs. A dipole is positive if the second atom's end is. The next configuration's energy is over the lowest's, and is given only where one that was run lies within 1 eV. It has to differ in its numbers of σ, π, δ or φ electrons, or of doubly filled orbitals.", "values": [{"distance_Å": 0.3, "screening": 0.116, "electrons": "34 σ, 40 π, 16 δ, 4 φ", "spin": 0, "S²": 0.0, "highest_filled_level_eV": -5.13, "dipole_D": -1.88, "starts_tried": 7}, {"distance_Å": 0.35, "screening": 0.0903, "electrons": "34 σ, 40 π, 16 δ, 4 φ", "spin": 0, "S²": 0.0, "highest_filled_level_eV": -6.19, "dipole_D": 1.91, "starts_tried": 8}, {"distance_Å": 0.4, "screening": 0.0701, "electrons": "34 σ, 40 π, 16 δ, 4 φ", "spin": 0, "S²": 0.0, "highest_filled_level_eV": -5.94, "dipole_D": 2.45, "starts_tried": 7}, {"distance_Å": 0.45, "screening": 0.0547, "electrons": "34 σ, 40 π, 16 δ, 4 φ", "spin": 0, "S²": 0.0, "highest_filled_level_eV": -5.81, "dipole_D": 2.09, "next_configuration_eV": 0.99, "starts_tried": 7}, {"distance_Å": 0.5, "screening": 0.0432, "electrons": "34 σ, 40 π, 16 δ, 4 φ", "spin": 0, "S²": 0.0, "highest_filled_level_eV": -5.57, "dipole_D": 1.68, "next_configuration_eV": 0.89, "starts_tried": 7}, {"distance_Å": 0.6, "screening": 0.0279, "electrons": "34 σ, 40 π, 16 δ, 4 φ", "spin": 0, "S²": 0.0, "highest_filled_level_eV": -5.18, "dipole_D": 0.62, "starts_tried": 8}, {"distance_Å": 0.7, "screening": 0.0184, "electrons": "34 σ, 40 π, 16 δ, 4 φ", "spin": 0, "S²": 0.0, "highest_filled_level_eV": -4.89, "dipole_D": -0.22, "next_configuration_eV": 0.37, "starts_tried": 10}, {"distance_Å": 0.8, "screening": 0.012, "electrons": "36 σ, 38 π, 16 δ, 4 φ", "spin": 2, "S²": 2.01, "highest_filled_level_eV": -4.7, "dipole_D": -1.46, "spin_in_other_methods": {"MP2": 0}, "next_configuration_eV": 0.73, "starts_tried": 11}, {"distance_Å": 0.9, "screening": 0.00784, "electrons": "36 σ, 38 π, 16 δ, 4 φ", "spin": 2, "S²": 2.01, "highest_filled_level_eV": -4.43, "dipole_D": -0.63, "next_configuration_eV": 0.94, "starts_tried": 17}, {"distance_Å": 1.0, "screening": 0.00519, "electrons": "36 σ, 38 π, 16 δ, 4 φ", "spin": 2, "S²": 2.01, "highest_filled_level_eV": -4.22, "dipole_D": -0.37, "next_configuration_eV": 0.98, "starts_tried": 16}, {"distance_Å": 1.1, "screening": 0.0035, "electrons": "36 σ, 38 π, 16 δ, 4 φ", "spin": 2, "S²": 2.0, "highest_filled_level_eV": -3.34, "dipole_D": -0.21, "next_configuration_eV": 0.42, "starts_tried": 21}, {"distance_Å": 1.2, "screening": 0.00236, "electrons": "36 σ, 39 π, 15 δ, 4 φ", "spin": 2, "S²": 2.01, "highest_filled_level_eV": -3.04, "dipole_D": -0.44, "spin_in_other_methods": {"Hartree–Fock": 4}, "next_configuration_eV": 0.26, "starts_tried": 21}, {"distance_Å": 1.3, "screening": 0.00156, "electrons": "36 σ, 40 π, 14 δ, 4 φ", "spin": 0, "S²": 1.0, "highest_filled_level_eV": -3.15, "dipole_D": -0.58, "spin_in_other_methods": {"LDA": 2, "PBE0": 2, "ωB97M-V": 2, "Hartree–Fock": 4, "MP2": 2, "CCSD(T)": 2}, "next_configuration_eV": 0.23, "starts_tried": 19}, {"distance_Å": 1.4, "screening": 0.000997, "electrons": "36 σ, 40 π, 14 δ, 4 φ", "spin": 0, "S²": 1.0, "highest_filled_level_eV": -3.06, "dipole_D": -0.31, "spin_in_other_methods": {"LDA": 2, "PBE0": 2, "ωB97M-V": 2, "Hartree–Fock": 4, "CCSD(T)": 2}, "next_configuration_eV": 0.5, "starts_tried": 20}, {"distance_Å": 1.5, "screening": 0.000616, "electrons": "36 σ, 40 π, 14 δ, 4 φ", "spin": 0, "S²": 1.0, "highest_filled_level_eV": -2.94, "dipole_D": 0.02, "spin_in_other_methods": {"LDA": 2, "PBE0": 2, "ωB97M-V": 2, "Hartree–Fock": "6, though it failed on another state, which may be lower", "CCSD(T)": "2, though it failed on another state, which may be lower"}, "next_configuration_eV": 0.52, "starts_tried": 21}, {"distance_Å": 1.6, "screening": 0.000368, "electrons": "36 σ, 40 π, 14 δ, 4 φ", "spin": 0, "S²": 1.0, "highest_filled_level_eV": -2.79, "dipole_D": 0.3, "spin_in_other_methods": {"LDA": 2, "PBE0": 2, "ωB97M-V": 2, "Hartree–Fock": 6, "CCSD(T)": 2}, "next_configuration_eV": 0.34, "starts_tried": 20}, {"distance_Å": 1.8, "screening": 9.91e-05, "electrons": "37 σ, 40 π, 13 δ, 4 φ", "spin": 2, "S²": 2.05, "highest_filled_level_eV": -3.37, "dipole_D": 0.07, "spin_in_other_methods": {"Hartree–Fock": 6, "MP2": 0}, "next_configuration_eV": 0.04, "starts_tried": 23}, {"distance_Å": 2.0, "screening": -2.51e-05, "electrons": "37 σ, 39 π, 14 δ, 4 φ", "spin": 4, "S²": 6.23, "highest_filled_level_eV": -2.79, "dipole_D": -0.32, "spin_in_other_methods": {"PBE0": 6, "ωB97M-V": 6, "Hartree–Fock": 6, "MP2": 0, "CCSD(T)": 6}, "next_configuration_eV": 0.06, "starts_tried": 24}, {"distance_Å": 2.2, "screening": -0.000121, "electrons": "38 σ, 38 π, 14 δ, 4 φ", "spin": 6, "S²": 12.04, "highest_filled_level_eV": -3.5, "dipole_D": 0.14, "spin_in_other_methods": {"MP2": 0}, "next_configuration_eV": 0.44, "starts_tried": 20}]}, "convergence_with_the_basis": [{"distance_Å": 0.45, "r²SCAN_eV": {"double_zeta": 2891.7, "triple_zeta": 2856.2, "quadruple_zeta": 2853.3}, "triple_over_quadruple_in_%": 0.1}, {"distance_Å": 0.8, "r²SCAN_eV": {"double_zeta": 362.3, "triple_zeta": 353.1, "quadruple_zeta": 352.3}, "triple_over_quadruple_in_%": 0.3}, {"distance_Å": 1.3, "r²SCAN_eV": {"double_zeta": 28.43, "triple_zeta": 28.2, "quadruple_zeta": 28.07}, "triple_over_quadruple_in_%": 0.5}, {"distance_Å": 1.6, "r²SCAN_eV": {"double_zeta": 5.389, "triple_zeta": 5.411, "quadruple_zeta": 5.379}, "triple_over_quadruple_in_%": 0.6}], "against_VASP": {"about": "How close VASP's PAW files can come. These are other runs than those above: r²SCAN without spin and with Fermi smearing of 0.3 eV, for the pair and its atoms, so that both codes treat spin and occupations alike. The values are free energies. VASP had its PBE-made files, a cubic box of 11 Å and the stated cutoff. Its error is against PySCF with all electrons, and includes those of its frozen cores, its overlapping spheres, its cutoff and its box, and that of PySCF's basis. The box's reached 3.5% in tests with Cs, at 3 eV. VASP's error is given as a percentage only where the all-electron repulsion is over 3 eV. A null is a run that didn't converge or finish, as VASP's may not where its spheres overlap far.", "values": [{"distance_Å": 1.0, "all_electrons_eV": 120.1, "VASP_eV": {"V and Lu_3 at 400 eV": 62.72, "V_pv and Lu at 400 eV": 231.9, "V_sv_GW and Lu at 900 eV": 228.0}, "error_in_%": {"V and Lu_3 at 400 eV": -47.8, "V_pv and Lu at 400 eV": 93.0, "V_sv_GW and Lu at 900 eV": 89.8}}, {"distance_Å": 1.1, "all_electrons_eV": 72.57, "VASP_eV": {"V and Lu_3 at 400 eV": 40.02, "V_pv and Lu at 400 eV": 144.0, "V_sv_GW and Lu at 900 eV": 139.9}, "error_in_%": {"V and Lu_3 at 400 eV": -44.8, "V_pv and Lu at 400 eV": 98.5, "V_sv_GW and Lu at 900 eV": 92.7}}, {"distance_Å": 1.2, "all_electrons_eV": 43.82, "VASP_eV": {"V and Lu_3 at 400 eV": 25.34, "V_pv and Lu at 400 eV": 87.48, "V_sv_GW and Lu at 900 eV": 82.46}, "error_in_%": {"V and Lu_3 at 400 eV": -42.2, "V_pv and Lu at 400 eV": 99.7, "V_sv_GW and Lu at 900 eV": 88.2}}, {"distance_Å": 1.3, "all_electrons_eV": 25.87, "VASP_eV": {"V and Lu_3 at 400 eV": 15.62, "V_pv and Lu at 400 eV": 50.2, "V_sv_GW and Lu at 900 eV": 45.97}, "error_in_%": {"V and Lu_3 at 400 eV": -39.6, "V_pv and Lu at 400 eV": 94.1, "V_sv_GW and Lu at 900 eV": 77.7}}, {"distance_Å": 1.4, "all_electrons_eV": 14.57, "VASP_eV": {"V and Lu_3 at 400 eV": 9.067, "V_pv and Lu at 400 eV": 27.0, "V_sv_GW and Lu at 900 eV": 24.05}, "error_in_%": {"V and Lu_3 at 400 eV": -37.8, "V_pv and Lu at 400 eV": 85.3, "V_sv_GW and Lu at 900 eV": 65.1}}, {"distance_Å": 1.5, "all_electrons_eV": 7.519, "VASP_eV": {"V and Lu_3 at 400 eV": 4.717, "V_pv and Lu at 400 eV": 13.5, "V_sv_GW and Lu at 900 eV": 11.77}, "error_in_%": {"V and Lu_3 at 400 eV": -37.3, "V_pv and Lu at 400 eV": 79.6, "V_sv_GW and Lu at 900 eV": 56.5}}, {"distance_Å": 1.6, "all_electrons_eV": 3.223, "VASP_eV": {"V and Lu_3 at 400 eV": 1.891, "V_pv and Lu at 400 eV": 6.07, "V_sv_GW and Lu at 900 eV": 5.167}, "error_in_%": {"V and Lu_3 at 400 eV": -41.3, "V_pv and Lu at 400 eV": 88.4, "V_sv_GW and Lu at 900 eV": 60.3}}, {"distance_Å": 1.8, "all_electrons_eV": -0.786, "VASP_eV": {"V and Lu_3 at 400 eV": -1.031, "V_pv and Lu at 400 eV": -0.05, "V_sv_GW and Lu at 900 eV": -0.314}}, {"distance_Å": 2.0, "all_electrons_eV": -2.077, "VASP_eV": {"V and Lu_3 at 400 eV": -2.143, "V_pv and Lu at 400 eV": -1.851, "V_sv_GW and Lu at 900 eV": -1.944}}, {"distance_Å": 2.2, "all_electrons_eV": -2.419, "VASP_eV": {"V and Lu_3 at 400 eV": -2.47, "V_pv and Lu at 400 eV": -2.322, "V_sv_GW and Lu at 900 eV": -2.363}}]}, "notes_on_the_results": {"doubts": ["At 1.8 Å a coupled-cluster amplitude is over 0.25, so one determinant describes the pair poorly, and MP2 and CCSD(T) are less sure there.", "At 1.2, 1.3, 1.4, 1.5, 1.6, 1.8 Å MP2 is over 1.5 eV and over 10% from CCSD(T), so its second order isn't enough there."]}, "run_times": ["a free atom's levels in PySCF, in r²SCAN and then Hartree–Fock, to choose its frozen core, 2 runs (1 atoms): 5 to 18 s each on 16 vCPUs (AMD EPYC).", "all-electron runs of a free atom in PySCF: a search of its configurations in r²SCAN, and then LDA, PBE0, ωB97M-V, Hartree–Fock, MP2 and CCSD(T), 2 runs (1 atoms): 179 to 193 s each on 16 vCPUs (AMD EPYC).", "all-electron runs of the pair at each distance in PySCF: a search of its configurations in r²SCAN, and then LDA, PBE0, ωB97M-V, Hartree–Fock, MP2 and CCSD(T) (2 atoms): 22,264 s on 32 vCPUs (Intel Xeon).", "a search of the pair's configurations, in all-electron Hartree–Fock in PySCF (2 atoms): 8,989 s on 16 vCPUs (AMD EPYC).", "all-electron runs of a free atom in PySCF, from each high-spin filling of its s and d orbitals: r²SCAN, LDA, PBE0, ωB97M-V, Hartree–Fock, MP2 and CCSD(T), 2 runs (1 atoms): 87 to 280 s each on 16 vCPUs (AMD EPYC, Intel Xeon).", "all-electron r²SCAN single points without spin in PySCF, of the pair and its atoms (2 atoms): 470 s on 16 vCPUs (Intel Xeon)."]}